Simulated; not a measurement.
{"formula": "Bi2TeS2", "space_group": "R3m", "property": "point defect", "of": {"defect": "S on Bi's site", "site": ["Bi", "3a", 0, 0, 0]}, "method": {"name": "r²SCAN+rVV10 supercell at one k-point, searched from several starting structures in PBEsol, corrected for its size, and set against HSE06's band edges", "program": "VASP 6.6.1, with our DFT code for the band edges and the permittivity, and pydefect 0.10.1 for the correction", "known_error": "This sort of defect wasn't checked systematically, but donors' levels deeper than 0.1 eV were 0.4 eV from measured ones on average, and anion vacancies' 0.6 eV; formation energies were 0.5 eV off for Schottky and Frenkel pairs, nearly all in halides, and a like calculation of neutral oxygen vacancies was 0.8 eV off."}, "notes": ["Charges from +1 to −1 were calculated, in a supercell of 50 atoms whose images lie 10.9 Å apart. There, at one mean-value k-point, away from Γ, VASP relaxed twelve defect structures with PBEsol, and then, with r²SCAN+rVV10, the best at each charge that the defect held. A relaxation stops, often at its first step in the second functional, once it is predicted to gain under 4 meV more in the first or 8 meV in the second, and that gain is counted. One that runs out of steps may have up to 50 meV left. The size correction (after Kumagai and Oba) uses a static permittivity of 14 to 89 by axis. Of two sites it is on the one that is lowest at a charge of +1, by 0.44 eV in PBEsol. Its other charges were started only there, and on another site its levels may differ.", "The remaining notes are on the crystal's structure and ground state.", "The ground state's two gaps alone don't show whether spin–orbit coupling has inverted the bands.", "Without spin–orbit coupling, the gap in r²SCAN+rVV10 of a compound of Pb, Bi or Po can be far wider than the real one, as it is in PbTe and Bi₂Te₃.", "With spin–orbit coupling a gap in r²SCAN+rVV10 is usually too narrow, unless the bands are inverted, so it needn't be nearer the real one than the gap without."], "caution": "Some of these results are doubtful; see the notes after them.", "values": {"host_band_gap_eV": 1.16, "stable_charges": [1, 0, -1], "transition_levels": [{"charges": "+1/0", "above_valence_band_eV": 0.7, "below_conduction_band_eV": 0.46}, {"charges": "0/-1", "above_valence_band_eV": 0.71, "below_conduction_band_eV": 0.45}], "formation_energy_with_fermi_level_at_valence_band_top_eV": {"+1": 0.78, "0": 1.48, "-1": 2.19}, "formation_energy_with_fermi_level_in_mid_gap_eV": 1.36, "growth_for_these_energies": {"favours_the_defect": "most", "chemical_potentials_from_elements_at_0_K_eV": {"S": -0.29, "Bi": -0.7}, "in_equilibrium_with": ["the phases into which the crystal would decompose, in its place", "elemental Te", "solid Bi₂S₃ from the Materials Project", "solid Bi₂Te₂S from the Materials Project"]}, "opposite_growth": {"chemical_potentials_from_elements_at_0_K_eV": {"S": -0.75, "Bi": 0.0}, "in_equilibrium_with": ["the phases into which the crystal would decompose, in its place", "solid Bi₂S₃ from the Materials Project", "solid Bi₂Te₂S from the Materials Project", "solid Bi₄Te₃ from the Materials Project"], "adds_to_formation_energy_eV": 1.17}, "unpaired_electrons": {"+1": 0, "0": 1, "-1": 0}, "capture_of_a_carrier": {"charge_before": 0, "captures": "hole", "zero_phonon_line_eV": 0.7, "relaxation_energy_eV": 0.35, "mean_phonon_energy_meV": 14, "huang_rhys_factor": 24.7, "classical_barrier_to_nonradiative_capture_eV": 0.09, "emission_peak_if_radiative_eV": 0.35, "emission_width_at_300_K_eV": 0.32}}, "structure": {"cell": {"a": 4.135, "c": 29.173}, "sites": [["Bi", "3a", 0, 0, 0], ["Bi", "3a", 0, 0, 0.2097], ["Te", "3a", 0, 0, 0.3957], ["S", "3a", 0, 0, 0.6035], ["S", "3a", 0, 0, 0.829]], "relaxed_in": "r²SCAN+rVV10", "starting_structure": "a calculated one, made by putting other elements into a structure from the Materials Project or the Crystallography Open Database and relaxing it with the learned potential PET-OMat"}, "ground_state": {"method": "r²SCAN+rVV10", "program": "our DFT code", "energy_above_hull_meV_per_atom": 21, "magnetic_order": "none"}, "notes_on_the_results": {"notes": ["Aligned by the mean electrostatic potential, HSE06's valence-band top lies 0.18 eV below r²SCAN+rVV10's, and its conduction-band bottom 0.06 eV above r²SCAN+rVV10's, whose gap is 0.92 eV with the supercell's settings. These values leave out spin–orbit coupling, which narrows the ground state's gap by 0.73 eV. Unless it is said below, a deep level stays put while those edges move, so its depth changes by that edge's shift.", "At a charge of +1, it has 3 Te at 2.51 to 2.55 Å, where Bi had 3 Te at 3.00 Å and 3 S at 3.02 Å (of which 3 S are now 3.63 Å away), and lies 0.8 Å off the site. At a charge of 0, with one unpaired electron and 80% of the atoms' spin on three Te and one S, it has 3 Te at 2.57 to 2.60 Å, where Bi had 3 Te at 3.00 Å and 3 S at 3.02 Å (of which 3 S are now 3.85 to 3.88 Å away), and lies 1.1 Å off the site. At a charge of −1, it has 2 Te at 2.44 Å and 1 S at 3.18 Å, where Bi had 3 Te at 3.00 Å and 3 S at 3.02 Å (of which 1 Te is now 3.49 Å away and 2 S are now 3.39 to 3.45 Å away), and lies 0.5 Å off the site.", "These energies put the crystal 21 meV per atom above its competing phases of other formulas, which is within the functional's error, so it is taken as level with them, which narrows the chemical potentials' range or fixes them.", "At a charge of 0 the defect can capture a hole from the valence-band top, which frees 0.70 eV. The atoms then move, by 4.7 amu^½ Å in mass-weighted distance, and give 0.35 eV to phonons, so the emission peaks at 0.35 eV. Of that relaxation, 0.08 eV is the correction for the cell's size, mostly for the ions' polarisation beyond it. The motion and its forces are only those within the cell. By the forces that set off that motion, the phonons' mean energy is 14 meV, and so the Huang–Rhys factor is 25. That makes the band 0.16 eV wide at half its height in the cold, and 0.32 eV at 300 K. The two states' parabolas cross 0.09 eV up, which is the classical barrier to capture without light. Any error in HSE06's gap passes into these energies. Stiff modes rule the phonons' mean energy, so the Huang–Rhys factor is a lower bound. In our tests in GaN, this method's emission peaks were 0.15 to 0.9 eV too low.", "The charge 0 is stable by only 0.01 eV, which is within this method's error, so it may not be stable at all. Only the nearest neighbours are listed, so longer bonds may be left out."]}, "run_times": {"this_property": ["Our DFT code, r²SCAN single point, 2 runs (5 atoms): 4 s (100 k-points) and 9 s (338 k-points) on 4 vCPUs.", "Our DFT code, r²SCAN single point with band energies, 3 runs (5 atoms): from 5 s (200 k-points, bands at 7 k-points) to 20 s (200 k-points, bands at 104 k-points) on 4 vCPUs (Intel Xeon), summing to 31 s.", "Our DFT code, HSE06 single point with band energies (5 atoms, 121 k-points, bands at 4 k-points): 70 s on 16 vCPUs (Intel Xeon).", "Our DFT code, r²SCAN DFPT Γ-point phonons, permittivity and Born charges with their ground state (5 atoms, 200 k-points, 675-point k-mesh for the density and further k-points of its own for the field's response): 1.7 min on 4 vCPUs (AMD EPYC).", "pydefect, finite-size charge corrections, 14 runs: 1 to 4 s each on 4 vCPUs (AMD EPYC), summing to 32 s.", "Its runs, timed or not, include those on the perfect crystal, and any on an element, but not those behind its hull of competing phases."]}}